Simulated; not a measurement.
{"formula": "C10H14B2CdCl4N2O4", "space_group": "P-1", "property": "effective masses", "method": {"name": "r²SCAN+rVV10 without spin–orbit coupling or phonons, as the bare bands' conductivity masses, averaged over each edge's carriers at 300 K", "program": "The DFT code and BoltzTraP2 26.3.1"}, "notes": ["A carrier's mass is the harmonic mean over directions.", "The distance to the next band is the least at one k-point, among the states within 0.1 eV of the edge.", "A density-of-states mass gives the effective density of states at 300 K, and can lie under the conductivity mass where a band isn't parabolic.", "Values are capped at 50 mₑ. A heavier mass is only rough, and the interpolation's noise can make it far too light.", "Coordinates of k are in the reciprocal axes of the conventional cell.", "The remaining notes are on the crystal's structure and ground state.", "The gap in r²SCAN+rVV10 is typically 20 to 30% too narrow, by our tests."], "caution": "Some of these results are doubtful; see the notes after them.", "values": {"electron_mass_mₑ": 33, "electron_masses_by_direction_mₑ": {"at 2° from a": 15, "at 27° from the normal to the ac plane": "over 50", "at 2° from [01−1]": "over 50"}, "electron_density_of_states_mass_mₑ": 12, "effective_density_of_conduction_states_at_300_K_per_cm3": 1.1e+21, "conduction_bottom_at": "zone-boundary point k = (0, 0.5, −0.5)", "distance_to_the_next_conduction_band_eV": 0.0, "hole_mass_mₑ": 19, "hole_masses_by_direction_mₑ": {"at 4° from b": 10, "at 14° from a": 17, "normal to the ab plane": "over 50"}, "hole_density_of_states_mass_mₑ": 12, "effective_density_of_valence_states_at_300_K_per_cm3": 1e+21, "valence_top_at": "near k = (0.1, 0.26, −0.44)", "distance_to_the_next_valence_band_eV": 0.01}, "structure": {"cell": {"a": 6.87, "b": 9.03, "c": 14.359, "alpha": 95.25, "beta": 103.66, "gamma": 108.29}, "sites": [["N", "2i", 0.1595, 0.4791, 0.2226], ["N", "2i", 0.2757, 0.4138, 0.8654], ["H", "2i", 0.1098, 0.2394, 0.1956], ["H", "2i", 0.1175, 0.2147, 0.3695], ["H", "2i", 0.1625, 0.4913, 0.1518], ["H", "2i", 0.1737, 0.4562, 0.4855], ["H", "2i", 0.2186, 0.7186, 0.2506], ["H", "2i", 0.2166, 0.1749, 0.8343], ["H", "2i", 0.2559, 0.0732, 0.5053], ["H", "2i", 0.2461, 0.921, 0.3627], ["H", "2i", 0.2505, 0.3997, 0.9322], ["H", "2i", 0.2785, 0.8399, 0.5935], ["H", "2i", 0.2815, -0.0036, 0.735], ["H", "2i", 0.3458, 0.6551, 0.8986], ["H", "2i", 0.369, 0.4596, 0.6188], ["H", "2i", 0.4133, 0.6974, 0.7365], ["Cd", "2i", 0.2462, 0.9354, 0.0534], ["B", "2i", 0.245, 0.7637, 0.4561], ["B", "2i", 0.2653, 0.1468, 0.64], ["C", "2i", 0.1326, 0.3382, 0.2505], ["C", "2i", 0.1392, 0.3279, 0.3465], ["C", "2i", 0.1726, 0.4637, 0.4106], ["C", "2i", 0.1962, 0.613, 0.2835], ["C", "2i", 0.204, 0.611, 0.3807], ["C", "2i", 0.2565, 0.2838, 0.8055], ["C", "2i", 0.2863, 0.2949, 0.7138], ["C", "2i", 0.3319, 0.5597, 0.8434], ["C", "2i", 0.3407, 0.4462, 0.6891], ["C", "2i", 0.3657, 0.5793, 0.7537], ["O", "2i", 0.2556, 0.9076, 0.4309], ["O", "2i", 0.2568, 0.0035, 0.6659], ["O", "2i", 0.2598, 0.1671, 0.5471], ["O", "2i", 0.2644, 0.7448, 0.5499], ["Cl", "2i", 0.1732, 0.2027, 0.0272], ["Cl", "2i", 0.2261, 0.9929, 0.2317], ["Cl", "2i", 0.2633, 0.6557, 0.0589], ["Cl", "2i", 0.3317, 0.9323, 0.8789]], "relaxed_in": "r²SCAN+rVV10", "starting_structure": "a measured one from the Crystallography Open Database"}, "ground_state": {"method": "r²SCAN+rVV10", "program": "dft", "energy_above_hull_meV_per_atom": 184, "magnetic_order": "none"}, "notes_on_the_results": {"notes": ["The conduction band comes within 0.02 eV of its bottom at a point near k = (0.1, 0.26, −0.44) too.", "Electrons, whose edge lies at the zone-boundary point k = (0, 0.5, −0.5): 14.6 mₑ at 2° from a, 69 at 27° from the normal to the ac plane and 140 at 2° from [01−1], with a harmonic mean of 33.1. Their band comes within 0.02 eV of that edge at a point near k = (0.1, 0.26, −0.44), where the gap counts as direct. Their density-of-states mass, with all bands and valleys, is 12.1 mₑ. At the edge's own wavevector, the next band lies 0.10 eV higher. Among the states within 0.1 eV of the edge, that vertical distance falls to zero.", "Holes, whose edge lies at a point near k = (0.1, 0.26, −0.44): 10.4 mₑ at 4° from b, 17.2 at 14° from a and 10000 normal to the ab plane, with a harmonic mean of 19.4. Their density-of-states mass, with all bands and valleys, is 11.9 mₑ. At the edge's own wavevector, the next band lies 0.13 eV lower. Among the states within 0.1 eV of the edge, that vertical distance falls to about 0.01 eV."], "on_the_method": {"known_error": "We have no test on bands as narrow as its electrons' and holes', whose masses depend strongly on the functional, and whose real carriers often hop as small polarons."}}, "run_times": {"this_property": ["r²SCAN+rVV10 single point with band energies, 5 runs (74 atoms, 12 k-points): from 16 s (bands at 1 k-point) to 2.5 min (bands at 320 k-points) on 16 vCPUs, summing to 6.3 min.", "BoltzTraP2, band interpolation and Boltzmann transport (74 atoms, 14 bands, 305 irreducible k-points): 4 s on 4 vCPUs (Intel Xeon).", "Together these used 1.7 vCPU-hours."]}}